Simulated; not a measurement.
{"formula": "BaCrO4", "space_group": "Pnma", "property": "the band gap in LAK, TASK, mTASK or HLE17, semilocal stand-ins for a hybrid", "method": {"name": "a meta-GGA made for gaps, starting from the crystal as relaxed in r²SCAN", "program": "VASP 6.6.1", "settings": {"functional": "HLE17"}, "run_in": "HLE17", "in_general": "Each meta-GGA is self-consistent on the ground state's structure and magnetic order, without spin–orbit coupling. Against measured gaps, our mean signed errors for s–p semiconductors and for insulators over 4.5 eV were: TASK +0.1 and −0.5 eV, mTASK +0.4 and +0.5, LAK −0.2 and −2.4, HLE17 −0.3 and −1.7, and r²SCAN −0.6 and −2.5. All were low for oxides with empty d shells, and TASK averaged −0.7 in oxides and fluorides. VASP gives the levels, and our own scripts find the band edges. Any check in GPAW calls Libxc through a wrapper of our own for LAK and HLE17, and makes some of its PAW files afresh.", "caveats": ["HLE17's authors scaled its exchange and correlation empirically, partly to match semiconductors' measured band gaps, and this crystal may have been among those used."]}, "structure": {"cell": {"a": 9.102, "b": 5.534, "c": 7.337}, "sites": [["Ba", "4c", 0.1836, 0.25, 0.1556], ["Cr", "4c", 0.058, 0.25, 0.6939], ["O", "4c", 0.1822, 0.25, 0.5334], ["O", "4c", 0.3907, 0.25, 0.8856], ["O", "8d", 0.0816, 0.0091, 0.8222]], "relaxed_in": "r²SCAN", "starting_structure": "a calculated one from the Materials Project"}, "values": {"band_gap_in_HLE17_in_eV": 2.96, "excess_of_the_least_direct_gap_over_the_band_gap_in_HLE17_in_eV": 0.01}, "notes_on_the_results": {"notes": ["Band gap in HLE17, by VASP, on the structure that r²SCAN gave: 2.96 eV, indirect, from the zone-boundary point k = (0.5, 0, 0.5) to Γ. The least direct gap is 2.98 eV, at Γ. Here k is in the reciprocal axes of the conventional cell.", "Band gap in r²SCAN itself, by our DFT code in the ground state: 3.24 eV, indirect, from the zone-boundary point k = (0.5, 0, 0.5) to Γ."]}, "run_times": {"this_calculation": ["VASP, HLE17 ground state and band-edge search (24 atoms, 24 k-points): 14 min on 16 vCPUs (Intel Xeon)."]}}